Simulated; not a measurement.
{"formula": "TlInSe2", "space_group": "I4/mcm", "property": "relaxed structure and ground state", "method": {"name": "LAK", "program": "VASP 6.6.1", "in_general": "The crystal is relaxed with density functional theory in VASP, a plane-wave PAW code, using LAK, a meta-GGA functional, with spin. DFT starts from a learned potential's guess (PET-MAD or PET-OMat) where that lies near the starting structure, and from the starting structure too where the guess goes far. A few collinear magnetic orders are tried wherever a moment survives, and the relaxation keeps the starting symmetry unless such an order lowers it. All this is at 0 K, for perfectly ordered crystals, without zero-point energy, spin–orbit coupling, a Hubbard U or long-range dispersion forces. VASP gives the energies, forces and stresses, and our own optimiser moves the atoms and the cell, with the stress corrected for the finite cutoff.", "caveats": ["Spin–orbit coupling, which is left out, may narrow this gap. In our tests on 202 insulators with thallium, pooled over methods from PBE and r²SCAN to hybrids and G₀W₀, it took 0.15 eV off the gap in the median, and up to 1.0."]}, "structure": {"cell": {"a": 8.428, "c": 7.04}, "sites": [["Tl", "4a", 0, 0, 0.25], ["In", "4b", 0, 0.5, 0.25], ["Se", "8h", 0.1663, 0.6663, 0]], "relaxed_in": "LAK", "starting_structure": "a measured one from the Crystallography Open Database", "before_relaxation": {"space_group": "I4/mcm", "cell": {"a": 8.064, "c": 6.833}, "sites": [["Tl", "4a", 0, 0, 0.25], ["In", "4b", 0, 0.5, 0.25], ["Se", "8h", 0.174, 0.674, 0]]}}, "values": {"volume_Å3_per_atom": 31.25, "density_g_per_cm3": 6.34, "formation_energy_eV_per_atom": -0.731, "band_gap_eV": 1.44, "least_direct_gap_eV": 1.44, "magnetic_order": "none"}, "measured": ["Measured at an unlisted temperature: a = 8.064 Å and c = 6.833 Å (Banys et al., Materials Letters 9, 269, 1990; COD 1537727). The relaxed volume is 12.5% larger. In the measured cell, the relaxed fractional coordinates put every atom within 0.09 Å of its measured place."], "notes_on_the_results": {"notes": ["Relaxed TlInSe₂: space group I4/mcm, 8 atoms in the primitive cell, 31.25 Å³ per atom, 6.34 g/cm³", "Neighbours: Tl has 2 Tl at 3.52 Å (180° apart). In has 4 Se at 2.65 Å [InSe₄ tetrahedron, angles 97 to 116°]. Se has 2 In at 2.65 Å (83° apart). The shortest In–In distance is 3.52 Å.", "The strongest bonds, judged by their lengths, form chains, and the shortest contact between those is Tl–Se at 3.60 Å.", "Formation energy: −0.731 eV per atom, from hcp Tl (space group P6_3/mmc), tetragonal In (space group I4/mmm) and trigonal Se (space group P3_121).", "Magnetism: no moments survive from a start with parallel spins.", "Band gap (LAK): 1.44 eV, direct, at the zone-boundary point k = (1, 0, 0). Spin–orbit coupling, which is left out, may narrow this gap. In our tests on 202 insulators with thallium, pooled over methods from PBE and r²SCAN to hybrids and G₀W₀, it took 0.15 eV off the gap in the median, and up to 1.0. Here k is in the reciprocal axes of the conventional cell."]}, "run_times": {"this_calculation": ["VASP, LAK single point (8 atoms, 3×3×3 k-mesh, spin-polarised, light settings): 1.8 min on 4 vCPUs (Intel Xeon).", "The learned potential PET-OMat, finite-difference Hessian to precondition DFT's relaxation, 2 runs (8 atoms): 9 to 10 s each on 4 vCPUs (AMD EPYC).", "VASP, LAK relaxation (8 atoms, 3×3×3 k-mesh, 5 steps): 5.5 min on 4 vCPUs (Intel Xeon).", "VASP, LAK relaxation (8 atoms, 5×5×5 k-mesh, 3 steps): 94 s on 16 vCPUs (AMD EPYC).", "VASP, LAK single point with band energies (8 atoms, 45 k-points, bands at 39 k-points): 6.7 min on 4 vCPUs (Intel Xeon).", "Together these used 82 vCPU-minutes."]}}